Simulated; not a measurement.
{"formula": "Zn3TeSe2", "space_group": "Cc", "property": "band gap under pressure", "method": {"name": "r²SCAN+rVV10, from cells of slightly less and more volume with the shape and atoms relaxed, at 0 K", "program": "dft", "known_error": "In our tests of r²SCAN on nine mostly stiff crystals without moments, the gap's dE/d ln V was on average 1.0 eV from the measured one and its dE/dP 7 meV per GPa, though a soft crystal's error per GPa can be many times that."}, "notes": ["The slopes leave out spin–orbit coupling, which can change them.", "The remaining notes are on the crystal's structure and ground state.", "The gap in r²SCAN+rVV10 is typically 20 to 30% too narrow, by our tests.", "With spin–orbit coupling a gap in r²SCAN+rVV10 is usually too narrow, so it needn't be nearer the real one than the gap without."], "structure": {"cell": {"a": 7.088, "b": 12.278, "c": 7.086, "beta": 109.43}, "sites": [["Zn", "4a", 0, 0.0824, 0], ["Zn", "4a", 0.0215, 0.2409, 0.5016], ["Zn", "4a", 0.0264, 0.4066, 0.0202], ["Te", "4a", 0.3911, 0.0853, 0.1315], ["Se", "4a", 0.39, 0.2541, 0.6326], ["Se", "4a", 0.3912, 0.4172, 0.1319]], "relaxed_in": "r²SCAN+rVV10", "starting_structure": "a calculated one from the Alexandria database"}, "values": {"gap_slope_with_pressure_meV_per_GPa": 70.3, "gap_slope_with_log_volume_eV": -4.35, "least_direct_gap_slope_with_log_volume_eV": -4.35, "hydrostatic_bulk_modulus_GPa": 61.8}, "ground_state": {"method": "r²SCAN+rVV10", "program": "dft", "energy_above_hull_meV_per_atom": 14, "band_gap_eV": 1.73, "band_gap_with_spin_orbit_eV": 1.57, "magnetic_order": "none"}, "notes_on_the_results": {"notes": ["With 2% less and more volume (steps of 0.02 in ln V), and the shape and atoms relaxed, the pressure changes by +1.29 and −1.18 GPa, which is a bulk modulus of 61.8 GPa. Each 1% of volume changes a by 0.33%, b by 0.34% and c by 0.33%, and the angles too.", "The r²SCAN+rVV10 gap changes by +88 meV when squeezed and by −86 meV when stretched, so dE/d ln V is −4.35 eV and dE/dP is 70.3 meV per GPa.", "The gap stays direct, so the least direct gap has nearly the same slope."]}, "run_times": {"this_property": ["r²SCAN+rVV10 relaxation in a fixed cell, 7 runs (12 atoms, 135 k-points): from 17 s (1 step) to 38 s (4 steps) on 16 vCPUs (AMD EPYC), summing to 3.5 min.", "r²SCAN+rVV10 single point with band energies, 3 runs (12 atoms, 36 k-points, bands at 24 k-points): 24 to 25 s each on 4 vCPUs (AMD EPYC), summing to 73 s.", "Together these used 62 vCPU-minutes."]}}